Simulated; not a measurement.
{"title": "Diffusion of W through Mo, by vacancies", "series": ["Guests in Mo, on the host's site", "W in elemental metals, on the host's site"], "method": "Plane-wave PAW DFT in our DFT code, in a neutral periodic cell of the ideal crystal, of fixed size, at 0 K, with no zero-point energy or spin–orbit coupling. The learned potential PET-OMat-S 1.0 proposed starting structures, and gives none of the values. r²SCAN relaxed them with quicker settings: a 2×2×2 k-mesh, a smearing of 0.2 eV, coarser grids, larger cores for a host's late metals, and plane waves that fade out around 390 eV. r²SCAN's energies are single points at those structures, on a 5×5×5 mesh (interpolated from a coarser one) with that cutoff at 450 eV and a search for lower electronic and magnetic states, and are extrapolated from a smearing of 0.1 eV to none. PBEsol, RPBE and optB86b-vdW gave single points on the coarse mesh, with spin only where r²SCAN has moments and with those structures stretched to each one's own lattice, and take r²SCAN's correction for the mesh.", "search": "The potential found 3 forms and tried 18 paths between them. r²SCAN then made 4 relaxations, screened the saddles that could matter by single points, and made 2 climbing-image elastic bands, from bent starts. No saddle's vibrations were calculated. The search allows one vacancy, within 5.0 Å of the guest, and at most one host atom on a wrong site, so it leaves out clusters of vacancies. This is diffusion through the perfect lattice, while in a real film grain boundaries are often much faster.", "definitions": "The migration barrier is the highest saddle of the lowest path found on which the guest can travel without end, over the defect's lowest form. The pair has to travel as a whole, so the vacancy must also get round the guest, or leave it and come back. A binding energy is positive where the two attract. The activation energies are the highest saddle over the lone guest on its site, with and without the cost of making the vacancy, and hold at low temperature while few guests are paired. But where a vacancy costs less than the binding energy, most guests on these sites are paired in equilibrium, so the one with equilibrium vacancies counts from the pair, and equals the migration barrier. Clusters aren't allowed for. A guest that prefers another sort of site has to pay that difference too. A removed host atom joins the host. A relaxation volume is by how much the defect would swell a free crystal, and directions are on the conventional cell's three axes.", "known_errors": "Against measurements, the main method's activation energies were 7% off on average (0.23 eV, and at worst 32% too low, for Pt in Pt) for self-diffusion in 9 metals, and 6% off on average (0.22 eV, and at worst 17% too high, for Al in Zr) for 14 solutes in Ni, W, Ti and Zr. Differences between guests in one host were off by 0.28 eV, which is 74% of their mean size, and 10 of the 11 over 0.3 eV had the right sign. That misses our mark for the differences. The barrier wasn't checked apart from the other terms. In tests, a final mesh 1.6 times as dense moved 9 barriers by 0.01 eV on average (0.4% of their size, and 0.03 eV at most), and 21 vacancies' formation energies by 0.03 eV on average (1.4% of their size, and 0.13 eV at most). Cells of twice the size moved 14 barriers by 0.09 eV on average (3.0% of their size, and 0.39 eV at most), and 12 vacancies' formation energies by 0.07 eV on average (2.3% of their size, and 0.29 eV at most). VASP in our DFT code's place moved 7 barriers by 0.01 eV on average (0.3% of their size, and 0.02 eV at most), and 4 vacancies' formation energies by 0.01 eV on average (0.3% of their size, and 0.02 eV at most). The search can miss a lower path or form. Of 53 routes that a test searched again, twice as hard and with other potentials, 4 ended with a saddle or a resting form over 0.1 eV lower, and 2 with one that much higher, by up to 23% of the barrier. Binding energies are less sure in proportion. The denser mesh moved 7 of them by 0.03 eV on average (9% of their size, and 0.06 eV at most), and the larger cells moved 10 by 0.04 eV (10%, and 0.14 eV at most).", "host": {"name": "Mo", "structure": "body-centred cubic", "space_group": "Im-3m (229)", "r²SCAN lattice constants, Å": [3.151, 3.151, 3.151], "r²SCAN bulk modulus, GPa": 273, "supercell": "108 sites, at least 13.37 Å from their images"}, "values": {"migration barrier, eV": {"r²SCAN": 1.64, "PBEsol": 1.47, "RPBE": 1.44, "optB86b-vdW": 1.42}, "vacancy's formation energy, eV": {"r²SCAN": 3.11, "PBEsol": 2.98, "RPBE": 2.79, "optB86b-vdW": 2.9}, "activation energy with equilibrium vacancies, eV": {"r²SCAN": 4.75, "PBEsol": 4.45, "RPBE": 4.23, "optB86b-vdW": 4.32}, "binding energy of the lowest pair, eV": {"r²SCAN": 0.0, "PBEsol": 0.0, "RPBE": 0.0, "optB86b-vdW": 0.0}, "activation energy at a fixed concentration of vacancies, eV": {"r²SCAN": 1.64, "PBEsol": 1.47, "RPBE": 1.44, "optB86b-vdW": 1.42}, "r²SCAN binding energy of a pair 4.46 Å apart, eV": 0.0, "the path's highest hop that moves the guest": {"in which": "the guest moves 2.69 Å", "its top over the lowest pair, eV": {"r²SCAN": 1.64, "PBEsol": 1.47, "RPBE": 1.44, "optB86b-vdW": 1.42}}, "directions": "That barrier is for travel in all three dimensions.", "agreement": "r²SCAN, PBEsol, RPBE and optB86b-vdW put the migration barrier from 1.42 to 1.64 eV, a spread of 13% of r²SCAN's value."}, "rates": {"about": "Each is log₁₀ of a rate in s⁻¹, as ν exp(−E/kT) with that functional's energy. ν is 2.4 THz, the frequency in a sine-shaped well of the limiting hop's r²SCAN height, length and mass. That leaves out the entropy and the number of equivalent hops, which can add two or more decades, and an error of 0.1 eV is 0.75 decades at 400 °C.", "one pair's passages over the highest saddle": {"100 °C": {"r²SCAN": -9.8, "PBEsol": -7.5, "RPBE": -7.1, "optB86b-vdW": -6.7}, "400 °C": {"r²SCAN": 0.1, "PBEsol": 1.4, "RPBE": 1.6, "optB86b-vdW": 1.8}, "800 °C": {"r²SCAN": 4.7, "PBEsol": 5.5, "RPBE": 5.6, "optB86b-vdW": 5.7}}, "one guest atom's, with equilibrium vacancies": {"100 °C": {"r²SCAN": -51.8, "PBEsol": -47.8, "RPBE": -44.8, "optB86b-vdW": -45.9}, "400 °C": {"r²SCAN": -23.2, "PBEsol": -21.0, "RPBE": -19.3, "optB86b-vdW": -19.9}, "800 °C": {"r²SCAN": -9.9, "PBEsol": -8.5, "RPBE": -7.5, "optB86b-vdW": -7.9}}}, "the lowest form, in r²SCAN": {"form": "The guest is on a site of Mo, 0.01 Å from its centre. Empty site: Mo (4.4 Å from the guest).", "guest's nearest atoms' distances, Å": {"Mo": [2.73, 2.73, 2.73, 2.73, 2.73, 2.73, 2.74, 2.74, 3.14, 3.14, 3.14, 3.14, 3.15, 3.15]}, "guest's Bader charge, e": -0.16, "guest's Bader volume, Å³": 16.9, "guest's moment, μB": 0.0, "relaxation volume, Å³": -5.8, "atoms around the guest (x y z from it, Å)": "Mo 1.58 1.58 -1.57; Mo -1.58 1.58 -1.57; Mo 1.57 -1.58 -1.58; Mo -1.57 -1.58 -1.58; Mo 1.58 -1.57 1.58; Mo -1.58 -1.57 1.58; Mo 1.57 1.58 1.58; Mo -1.57 1.58 1.58; Mo 3.14 0.00 -0.01; Mo -3.14 0.00 -0.01; Mo 0.00 -3.14 -0.03; Mo 0.00 -0.02 -3.14; Mo 0.00 0.01 3.15; Mo 0.00 3.15 0.01"}, "the highest saddle, in r²SCAN": {"on a hop in which": "the guest moves 2.69 Å", "guest's nearest atoms' distances, Å": {"Mo": [2.66, 2.66, 2.66, 2.66, 2.66, 2.66, 3.37, 3.37, 3.38, 3.38, 3.38, 3.39]}, "guest's Bader charge, e": -0.01, "guest's Bader volume, Å³": 19.5, "guest's moment, μB": 0.0, "relaxation volume, Å³": -5.7, "atoms around the guest (x y z from it, Å)": "Mo -0.81 -2.40 -0.81; Mo 0.81 2.41 0.81; Mo -2.41 -0.80 0.80; Mo 0.80 -0.80 -2.41; Mo 2.41 0.81 -0.81; Mo -0.81 0.81 2.41; Mo 2.32 -2.32 -0.77; Mo -0.77 -2.32 2.32; Mo 2.33 0.77 2.33; Mo 0.76 2.33 -2.33; Mo -2.33 2.33 0.76; Mo -2.33 -0.76 -2.33"}, "path": {"about": "Energies here are r²SCAN's with the quicker settings, over form A, which is the lowest with the final ones. These hops can be repeated without end, and each round advances the guest by 0.91 Å along [1 1 -1] on average.", "forms": {"A": {"energy, eV": 0.0, "form": "The guest is on a site of Mo, 0.01 Å from its centre. Empty site: Mo (4.4 Å from the guest)."}, "B": {"energy, eV": 0.05, "form": "The guest is on a site of Mo, 0.02 Å from its centre. Empty site: Mo (2.7 Å from the guest)."}}, "hops": [{"from": "A", "to": "B", "in which": "an atom of Mo moves 2.7 Å", "top, eV": 1.42}, {"from": "B", "to": "B", "in which": "the guest moves 2.69 Å", "top, eV": 1.64}, {"from": "B", "to": "A", "in which": "an atom of Mo moves 2.7 Å", "top, eV": 1.42}]}, "run_times": ["r²SCAN relaxation of the perfect supercell, in our DFT code (108 atoms): 127 s on 16 vCPUs (AMD EPYC).", "r²SCAN single points at the full cutoff, on the fine mesh with a search for lower electronic states, and on the coarse mesh, in our DFT code, 5 runs (107 to 108 atoms): 882 to 1,822 s each on 16 vCPUs (AMD EPYC, Intel Xeon).", "single points in PBEsol, RPBE, optB86b-vdW, in our DFT code, 4 runs (107 to 108 atoms): 163 to 1,486 s each on 8 vCPUs (AMD EPYC).", "relaxations of a reference crystal or molecule in each functional, in our DFT code, 4 runs (1 atoms): 5 to 10 s each on 8 vCPUs (AMD EPYC).", "a search for forms and paths with the learned potential PET-OMat-S 1.0, which only proposes structures (107 atoms): 153 s on 8 vCPUs (Intel Xeon).", "a stretch of the search for the lowest path, which is many r²SCAN relaxations and elastic bands, in our DFT code (107 atoms): 1,912 s on 16 vCPUs (AMD EPYC).", "r²SCAN single points at the full cutoff, on the fine mesh with a search for lower electronic states, and on the coarse mesh, in our DFT code, 2 runs (107 atoms): 748 to 872 s each on 32 vCPUs (AMD EPYC, Intel Xeon).", "a search for single sites' forms with the learned potential PET-OMat-S 1.0, which only proposes structures, 2 runs (107 to 108 atoms): 47 to 127 s each on 4 vCPUs (AMD EPYC).", "r²SCAN relaxations of one site, in our DFT code, 2 runs (107 to 108 atoms): 197 to 286 s each on 8 vCPUs (AMD EPYC, Intel Xeon)."]}